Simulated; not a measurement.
{"formula": "BaAlF5", "space_group": "P2_12_12_1", "property": "vacancy", "of": {"defect": "Al vacancy", "charge": 0}, "method": {"name": "r²SCAN supercell, relaxed in a fixed cell", "program": "dft", "known_error": "In 25 pure metals the vacancy's energy was 0.3 eV from the measured one on average and up to 1.1 eV off, and five vacancies other than O's in compounds with a gap were 0.2 to 1.1 eV too low; no alloy or metallic compound was checked, and of magnetic compounds only two oxides, whose O vacancies were 0.3 and 0.9 eV too high."}, "notes": ["It is in a supercell of 112 atoms that repeats every 11.3 Å.", "In the compound the chemical potential of Al is at most its element's, and wherever it is lower, the vacancy costs less by as much.", "Only the neutral defect was calculated, though in a crystal with a gap a charged one may cost less.", "The remaining notes are on the crystal's structure and ground state.", "The gap of a halide in r²SCAN is typically 25 to 35% too narrow, by our tests."], "caution": "Some of these results are doubtful; see the notes after them.", "values": {"formation_energy_with_its_atom_put_in_its_element_eV": 17.02, "the_same_with_no_atom_moved_eV": 18.69, "element_as": "fcc Al (space group Fm-3m)", "change_of_net_moment_muB": 1.0}, "structure": {"cell": {"a": 4.873, "b": 5.625, "c": 13.695}, "sites": [["Ba", "4a", 0.2272, 0.1592, 0.3422], ["Al", "4a", 0.1787, 0.1492, 0.0841], ["F", "4a", 0.0269, 0.8444, 0.4988], ["F", "4a", 0.0495, 0.8999, 0.0197], ["F", "4a", 0.1074, 0.6492, 0.3318], ["F", "4a", 0.15, 0.0484, 0.667], ["F", "4a", 0.2008, 0.5954, 0.6483]], "relaxed_in": "r²SCAN", "starting_structure": "a measured one from the Crystallography Open Database"}, "ground_state": {"method": "r²SCAN", "program": "dft", "energy_above_hull_meV_per_atom": 0, "magnetic_order": "none"}, "notes_on_the_results": {"notes": ["Relaxing moves the nearest atoms: 6 F by between 0.51 Å inwards and 0.32 Å outwards. That counts only the distance from the site, and the whole move is up to 2.34 Å. The distances that shorten by 0.4 Å or more, to under 3.6 Å, are 1 Ba–F from 3.26 to 2.71 Å, 1 Ba–F from 5.16 to 2.91 Å, 1 F–F from 2.46 to 1.56 Å, 1 F–F from 2.62 to 1.86 Å, 1 Al–F from 3.69 to 2.99 Å, 1 F–F from 2.51 to 1.98 Å and 9 more, which may include new bonds.", "The crystal's gap in r²SCAN is 8.69 eV, and the vacancy leaves 2.0 electrons in it, about 0.4 eV above the valence band, and 1.0 empty states in it, about 2.3 eV above the valence band, and 2.0 empty states in it, about 2.7 eV above the valence band. Further filled levels lie up to about 0.2 eV above the valence band.", "Many real oxides, nitrides and halides trap a hole on one or two anions beside a cation's vacancy, and a functional without exact exchange tends to spread it. So such a vacancy's empty levels may lie much deeper in the gap, and nothing here shows that it is a shallow acceptor.", "A learned potential (PET-OMat) gave DFT its first guess. It also pushed the atoms around this vacancy to look for other minima, and the lowest that it reached in that way led DFT to a higher form. Eight further starting structures for DFT had a new bond between two of the vacancy's anions, or one anion moved into the empty site. One of the first kind gave the lowest form. Also relaxed: the same site from its first guess, 0.08 eV higher (its largest move is F's 1.86 Å, its shortest new contact is F–F at 1.53 Å and its highest filled level lies about 0.5 eV above the valence band); the same site from a starting structure with an anion in the empty site, 0.14 eV higher (its largest move is F's 2.05 Å, its shortest new contact is F–F at 1.57 Å and its highest filled level lies about 0.5 eV above the valence band); the same site from a starting structure with an anion in the empty site, 0.34 eV higher (its largest move is F's 1.44 Å, its shortest new contact is F–F at 1.65 Å and its highest filled level lies about 0.5 eV above the valence band); the same site from a pushed guess, 0.40 eV higher; the same site from a starting structure with bonded anions, 0.45 eV higher; the same site from a starting structure with an anion in the empty site, 1.23 eV higher."]}, "run_times": {"this_property": ["The learned potential PET-OMat, relaxations of a supercell with a vacancy (111 atoms, 1 defect position): 3.9 min on 16 vCPUs (AMD EPYC).", "r²SCAN relaxation in a fixed cell, 23 runs (6 k-points): from 49 s (112 atoms, 5 steps) to 4.3 min (111 atoms, spin-polarised, 18 steps) on 16 vCPUs (AMD EPYC), summing to 50 min.", "r²SCAN single point, 27 runs (111 atoms, spin-polarised): from 46 s (6 k-points) to 2.4 min (16 k-points) on 16 vCPUs (AMD EPYC), summing to 34 min.", "r²SCAN single point, 2 runs (28 atoms): 20 s (24 k-points) and 33 s (64 k-points) on 4 vCPUs (AMD EPYC).", "Together these used 24 vCPU-hours.", "Its runs, timed or not, include those on the perfect crystal, but not any shared ones behind its element's energy."]}}